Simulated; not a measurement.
{"formula": "K3BiCl6", "space_group": "P2_1/c", "property": "refractive index and optical absorption", "method": {"name": "r²SCAN+rVV10 by independent particles, moved to HSE06's gap, without excitons, local fields, phonons or spin–orbit coupling", "program": "dft", "known_error": "In our tests on 54 crystals with direct gaps over 1.2 eV, it missed the refractive index measured below the gap by 3% on average, while Abbe numbers were about a quarter too high, and absorption near the edge was often only half the measured."}, "notes": ["The onsets share the error of HSE06's gap. In our tests on 56 compounds of Tl, Pb or Bi, HSE06 without spin–orbit coupling missed the measured gap by 0.5 eV on average, and was usually too wide.", "Coordinates of k are in the reciprocal axes of the conventional cell.", "The remaining notes are on the crystal's structure and ground state.", "Without spin–orbit coupling, the gap in r²SCAN+rVV10 of a compound of Pb, Bi or Po can be far wider than the real one, as it is in PbTe and Bi₂Te₃.", "With spin–orbit coupling a gap in r²SCAN+rVV10 is usually too narrow, so it needn't be nearer the real one than the gap without."], "caution": "Some of these results are doubtful; see the notes after them.", "values": {"refractive_index_at_long_wavelengths": 1.76, "electronic_permittivity": 3.09, "refractive_index_at_589_nm": 1.8, "birefringence_at_long_wavelengths": 0.007, "birefringence_at_589_nm": 0.008, "abbe_number": 25, "onset_of_direct_absorption_at_1_per_μm_eV": 5.2, "onset_above_band_gap_eV": 0.05, "onset_of_direct_absorption_at_10_per_μm_eV": 5.25, "direct_absorption_at_589_nm_per_μm": 0, "efficiency_of_an_ideal_solar_cell_0.5_μm_thick_by_direct_absorption_percent": 0.0}, "structure": {"cell": {"a": 7.287, "b": 7.99, "c": 12.55, "beta": 122.92}, "sites": [["K", "2a", 0, 0, 0], ["K", "4e", 0.2078, 0.087, 0.7429], ["Bi", "2d", 0.5, 0, 0.5], ["Cl", "4e", 0.1377, 0.174, 0.442], ["Cl", "4e", 0.2596, 0.7128, 0.4217], ["Cl", "4e", 0.406, 0.0617, 0.2629]], "relaxed_in": "r²SCAN+rVV10", "starting_structure": "a calculated one from the Open Quantum Materials Database"}, "ground_state": {"method": "r²SCAN+rVV10", "program": "dft", "energy_above_hull_meV_per_atom": 21, "magnetic_order": "none"}, "notes_on_the_results": {"notes": ["Every transition is moved up by 0.56 eV, which makes the least direct gap 5.20 eV, as in HSE06. The band gap in HSE06 is 5.15 eV, and without phonons nothing is absorbed between the two.", "The transition across r²SCAN+rVV10's least direct gap, at the zone-boundary point k = (0.5, 0, 0), is allowed: its Kane energy 2|p|²/m is 1.51 eV, as a mean over polarisations. That is summed over the 2 transitions within about 0.03 eV of the lowest. Another strong transition lies only 0.05 eV higher, and isn't counted.", "The polarisations' onsets lie close together: their spread, from where one reaches 1 per μm to where all do, is 0.03 eV.", "Up to 12 eV, the mean ε₂, smoothed by 0.1 eV, has peaks of 7.2 at 5.5 eV, 8.5 at 6.8 eV and 3.5 at 9.8 eV.", "Spin–orbit coupling, which is left out, narrows the least direct gap by 1.20 eV, and may move the onsets by as much.", "The remaining notes are on the crystal's structure and ground state.", "Learned potentials relaxed some other structures of this formula and put them higher, and DFT didn't calculate them, so one may still be lower."]}, "run_times": {"this_property": ["HSE06 single point with band energies (20 atoms, 12 k-points, bands at 8 k-points): 49 s on 16 vCPUs (Intel Xeon).", "r²SCAN+rVV10 single point with independent-particle optics (20 atoms, 36 k-points, 191 bands, k·p interpolation between the k-points): 40 s on 16 vCPUs (Intel Xeon).", "r²SCAN+rVV10 single point with independent-particle optics (20 atoms, 36 k-points, 1 k-point for the optics, 59 empty bands): 36 s on 16 vCPUs (Intel Xeon).", "Together these used 33 vCPU-minutes."]}}